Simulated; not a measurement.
{"formula": "Ba3YPtRuO9", "space_group": "C2/m", "property": "lattice thermal conductivity", "of": {"temperature_K": 300}, "method": {"name": "the phonons' Boltzmann equation with three-phonon, four-phonon and isotope scattering but none by spins, and wave-like tunnelling between branches, on forces from r²SCAN", "program": "The DFT code, phono3py 4.13 and FourPhonon 1.3, with our own scripts for the force constants", "known_error": "In our test of r²SCAN near 300 K on 44 crystals that are bonded in three dimensions, it lay typically 13% above single crystals' measured values and 50% above polycrystals', and one in ten was off by a factor of 2. None of those was a metal or a magnet, or held hydrogen."}, "notes": ["The crystal is taken as perfectly ordered, and any mixing of its elements on one kind of site, as in a solid solution, would usually lower the conductivity, and greatly if their masses differ widely.", "The conductivity is a mean over directions, for the perfect lattice as it is at 0 K, whether or not that survives to this temperature.", "The force constants were fitted to the forces in 36 randomly displaced supercells, with Born charges found by perturbation theory with PBEsol+U, on the crystal as relaxed in that, with a U of 3.5 eV on Ru.", "The forces are those of the antiferromagnetic state that was calculated, at 0 K. Heat that the spins carry is left out, and so is their scattering of phonons. That scattering would lower the lattice's part, above all where the spins are disordered. In our test at 300 K, MnF₂, MnO and MnTe, and NiO and Fe₂O₃ with a U, came out at 0.7 to 1.4 times their measured conductivities, but Cr₂O₃ at 3.4 times.", "The strongest bonds set the cubic forces' share, which says little of a loosely held atom.", "The carriers' medians are weighted by the heat that each mode carries, and that of the free path needn't be the product of the other two. These medians follow whichever modes still carry the heat, so more scattering can raise them.", "Branches are counted from the lowest at each wavevector.", "The phonons' mesh has 210 wavevectors, and a listed mode's share of the heat is that of all its equivalent wavevectors together. The modes nearest Γ also stand for the longer waves that the mesh misses, so their shares, and those of the lowest frequencies, depend on the mesh.", "Tunnelling between branches is in the conductivity, and is left out of the shares of the heat and of the medians.", "An element's sites are numbered in the order in which the structure lists them.", "The heat capacity and the diffusivity too are the vibrations' alone.", "Wavevectors q are in the reciprocal axes of the conventional cell.", "The values leave out spin–orbit coupling.", "The remaining notes are on the crystal's structure and ground state.", "With spin–orbit coupling a gap in r²SCAN is usually too narrow, so it needn't be nearer the real one than the gap without.", "The magnetic orders were compared without spin–orbit coupling, which is strong on Ru, and can change which is lowest.", "r²SCAN can choose the wrong magnetic order, or give one to a crystal that really has none."], "caution": "The crystal's structure or ground state is in some doubt; see the notes after the results.", "structure": {"cell": {"a": 10.204, "b": 5.895, "c": 14.769, "beta": 91.3}, "sites": [["Ba", "4i", 0.0027, 0, 0.242], ["Ba", "4i", 0.3303, 0, 0.3988], ["Ba", "4i", 0.3365, 0, 0.0847], ["Y", "2a", 0, 0, 0], ["Y", "2c", 0, 0, 0.5], ["Pt", "4i", 0.3282, 0, 0.8365], ["Ru", "4i", 0.3394, 0, 0.656], ["O", "4i", 0.1658, 0, 0.9079], ["O", "4i", 0.1904, 0, 0.5752], ["O", "4i", 0.4841, 0, 0.7517], ["O", "8j", 0.075, 0.2634, 0.4088], ["O", "8j", 0.096, 0.2622, 0.0834], ["O", "8j", 0.2424, 0.2746, 0.2592]], "relaxed_in": "r²SCAN", "starting_structure": "a calculated one from the Materials Project"}, "values": {"conductivity_W_per_m_K": 1.9, "conductivity_by_axis_W_per_m_K": {"a": 2.1, "b": 2.0, "c": 1.6}, "isotopically_pure_conductivity_W_per_m_K": 1.9, "conductivity_in_100_nm_grains_W_per_m_K": 1.6, "conductivity_by_axis_within_one_100_nm_grain_W_per_m_K": {"a": 1.7, "b": 1.7, "c": 1.4}, "frequency_below_which_heat_is_carried_in_100_nm_grains_cm-1": {"50%": 59, "90%": 235}, "percent_of_heat_by_the_lowest_three_branches_in_100_nm_grains": 40, "lattice_thermal_diffusivity_mm2_per_s": 0.82, "isochoric_heat_capacity_MJ_per_m3_K": 2.29, "heat_carriers": {"median_free_path_nm": 14, "median_speed_km_per_s": 2.4, "median_lifetime_ps": 6.1, "percent_of_heat_capacity_that_carries_half_the_heat": 0.81}, "frequency_below_which_heat_is_carried_cm-1": {"50%": 51, "90%": 208}, "percent_of_heat_by_frequency_cm-1": {"0 to 50": 48, "50 to 100": 25, "100 to 150": 11, "150 to 200": 4, "200 to 250": 4, "250 to 300": 2, "over 300": 5}, "percent_of_heat_by_branch": {"1": 12, "2": 20, "3": 14, "4": 4, "5": 13, "6": 2, "7 to 90": 36}, "modes_that_carry_the_most_heat": [{"branch": 3, "at": "q = (1/5, 0, 0)", "equivalent_wavevectors": 2, "frequency_cm-1": 34, "speed_km_per_s": 4.9, "lifetime_ps": 23, "percent_of_heat": 5.0}, {"branch": 5, "at": "q = (0, 0, 1/3)", "equivalent_wavevectors": 2, "frequency_cm-1": 40, "speed_km_per_s": 4.6, "lifetime_ps": 16, "percent_of_heat": 4.3}, {"branch": 3, "at": "q = (0, 1/7, 0)", "equivalent_wavevectors": 2, "frequency_cm-1": 41, "speed_km_per_s": 4.6, "lifetime_ps": 14, "percent_of_heat": 3.7}, {"branch": 2, "at": "q = (1/5, 0, 0)", "equivalent_wavevectors": 2, "frequency_cm-1": 19, "speed_km_per_s": 2.8, "lifetime_ps": 41, "percent_of_heat": 3.0}, {"branch": 2, "at": "q = (0, 1/7, 0)", "equivalent_wavevectors": 2, "frequency_cm-1": 24, "speed_km_per_s": 2.9, "lifetime_ps": 21, "percent_of_heat": 2.2}, {"branch": 3, "at": "q = (1/5, 1/7, 0)", "equivalent_wavevectors": 4, "frequency_cm-1": 51, "speed_km_per_s": 3.6, "lifetime_ps": 8.7, "percent_of_heat": 2.2}, {"branch": 5, "at": "q = (0, 1/7, 1/3)", "equivalent_wavevectors": 4, "frequency_cm-1": 54, "speed_km_per_s": 4.0, "lifetime_ps": 6.2, "percent_of_heat": 2.0}, {"branch": 2, "at": "q = (1/5, 1/7, 0)", "equivalent_wavevectors": 4, "frequency_cm-1": 29, "speed_km_per_s": 2.6, "lifetime_ps": 14, "percent_of_heat": 1.9}], "heat_capacity_weighted_anharmonic_linewidth_percent_of_frequency": 2.3, "cubic_forces_at_classical_thermal_displacements_percent_of_harmonic": 16, "four_phonon_percent_of_heat_carrying_phonons_scattering": 11, "tunnelling_percent_of_conductivity": 21}, "ground_state": {"method": "r²SCAN", "program": "dft", "energy_above_hull_meV_per_atom": 8, "magnetic_order": "antiferromagnetic"}, "notes_on_the_results": {"notes": ["The conductivity would be 11% higher without four-phonon scattering, and 1% lower in the relaxation-time approximation.", "Our own correction for the longest sound waves, which phono3py's mesh samples poorly, gives 12% of the conductivity.", "The grains' walls are taken to scatter every phonon. The conductivity in grains includes 0.39 W/(m K) of tunnelling, which was calculated again with the walls' scattering added to the modes' widths. The values by axis within one grain include tunnelling.", "Tunnelling isn't calculated again for the mean values without four-phonon scattering and with one isotope of each element, but is held at 0.39 W/(m K).", "By the fitted force constants, the lowest optical mode at Γ is 43 cm⁻¹, moving the atoms mostly along a, with 43% of its kinetic energy on Ba (23% on Ba2 and 19% on Ba3), 24% on O, 14% on Y and 11% on Ru; and the lowest mode of the waves that double the cell, at q = (0, 0, 1/2), is 25 cm⁻¹, moving the atoms mostly along b, with 38% of its kinetic energy on Ba (29% on Ba3), 32% on Pt, 20% on O and 10% on Y (10% on Y1). Under 40 cm⁻¹ the fit can be off by tens of cm⁻¹, and can hide a weak instability. A mode can be low because its atoms are heavy, so these shares needn't show which atom is held most loosely.", "A separate calculation of its harmonic spectrum, by frozen waves, found no imaginary mode at its own wavevectors.", "The remaining notes are on the crystal's structure and ground state.", "The crystal's relaxation began in space group P-3m1 with 30 atoms in the primitive cell, and didn't keep that symmetry.", "The ground state's band edges weren't searched for again with spin–orbit coupling, so its gap with that may be too wide.", "Without a U, the gap in r²SCAN of a compound with moments on an open d shell can be several times too narrow."]}, "run_times": {"this_property": ["Drawing of randomly displaced supercells: 5 s on 4 vCPUs (AMD EPYC).", "r²SCAN single point, 40 runs (spin-polarised): from 38 s (240 atoms, 1 k-point) to 5.8 min (300 atoms, 2×2×2 k-mesh) on 16 vCPUs, summing to 78 min.", "PBEsol+U single point, 3 runs (60 atoms, spin-polarised): from 29 s (48 k-points) to 61 s (64 k-points) on 16 vCPUs, summing to 2.0 min.", "PBEsol+U relaxation (60 atoms, 24 k-points, spin-polarised, 7 steps): 63 s on 16 vCPUs (Intel Xeon).", "PBEsol+U single point with band energies, 3 runs (60 atoms, 48 k-points, spin-polarised): from 33 s (bands at 10 k-points) to 2.9 min (bands at 52 k-points) on 16 vCPUs, summing to 5.0 min.", "PBEsol+U DFPT permittivity and Born charges with their ground state (60 atoms, 48 k-points, further k-points of its own for the field's response, spin-polarised): 7.5 min on 16 vCPUs (AMD EPYC).", "phono3py and FourPhonon, phonon Boltzmann transport with three-phonon scattering and randomly sampled four-phonon processes, after a fit of force constants to given forces (30 atoms, 210 three-phonon q-points): 11 min on 16 vCPUs (AMD EPYC).", "Together these used 28 vCPU-hours."]}}